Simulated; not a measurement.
{"formula": "Pd8Al", "space_group": "I4/mmm", "property": "relaxed structure and formation energy", "method": {"name": "r²SCAN", "program": "dft", "known_error": "On alloys and other crystals with few anions or none in our tests, it missed measured formation enthalpies by 0.05 eV per atom and volumes by 1.5% on average. Its competing phases and elements may have used one too. Put on one zero, their energies agreed within 0.13 meV per atom in nine of ten, but about one magnetic run in fifty ended in another state."}, "notes": ["A learned potential took the relaxation's first steps, and DFT finished it. No distortion of lower symmetry was looked for, except any that an order of spins or orbitals brings, so the crystal may be unstable against one.", "The hull is built from a list of measured and predicted phases of these elements, in the same method. Most of those were relaxed by a learned potential and then loosely by DFT, which in a few left the potential's cell as it was.", "In our tests the cohesive energies of 22 transition metals missed by 0.4 eV per atom on average, and a compound carries its elements' errors in proportion.", "The states at the Fermi level are averaged over about 0.1 eV.", "A label such as Pd1 counts that element's sites, in the structure's order.", "The formation energy is relative to fcc Pd (ferromagnetic in r²SCAN, unlike the real metal; the moments lower it by about 10 meV per atom) and fcc Al.", "Our list of phases has no other structure of this formula, so none was compared."], "structure": {"cell": {"a": 8.271, "c": 3.871}, "sites": [["Pd", "8h", 0.3367, 0.3367, 0], ["Pd", "8i", 0.3298, 0, 0], ["Al", "2a", 0, 0, 0]], "relaxed_in": "r²SCAN", "before_relaxation": {"source": "a calculated one from the Alexandria database", "space_group": "I4/mmm", "cell": {"a": 8.333, "c": 3.927}, "sites": [["Pd", "8h", 0.3366, 0.3366, 0], ["Pd", "8i", 0.3294, 0, 0], ["Al", "2a", 0, 0, 0]]}}, "values": {"formation_energy_eV_per_atom": -0.302, "energy_above_hull_meV_per_atom": 7, "cohesive_energy_eV_per_atom": 4.35, "band_gap_eV": 0.0, "states_at_fermi_level_per_eV_per_atom": 1.16, "unenhanced_sommerfeld_coefficient_mJ_per_K2_per_mol_of_atoms": 2.74, "density_g_per_cm3": 11.02, "volume_Å3_per_atom": 14.71, "magnetic_order": "none", "dimensions_of_bonding": 3, "is_polar": false, "nearest_neighbours_Å": {"Pd–Pd": 2.7, "Pd–Al": 2.72}, "neighbours": {"Pd1": "10 Pd at 2.70 to 2.80 Å and 2 Al at 2.72 Å [cuboctahedron]", "Pd2": "1 Al at 2.73 Å and 11 Pd at 2.73 to 2.81 Å [cuboctahedron]", "Al": "12 Pd (8 at 2.72 and 4 at 2.73 Å) [cuboctahedron]"}, "shortest_distances_of_other_pairs_Å": {"Al–Al": 3.87}, "lowest_mixture_of_other_formulas": [{"formula": "Pd5Al", "space_group": "Pnma", "share_of_atoms": 0.667, "formation_energy_eV_per_atom": -0.463, "structure_is_from": "the Materials Project"}, {"formula": "Pd", "share_of_atoms": 0.333}], "energy_above_that_mixture_meV_per_atom": 7}, "notes_on_the_results": {"notes": ["The relaxed crystal is itself among the listed phases, one from Alexandria.", "No lower state came from starting with parallel or opposed spins."]}, "run_times": {"relaxation_and_ground_state": ["The learned potential PET-MAD, first guess at the structure, which DFT may not use (9 atoms): 14 s on 4 vCPUs (AMD EPYC).", "r²SCAN single point, 7 runs (9 atoms): from 11 s (320 k-points, light settings) to 18 s (648 k-points) on 4 vCPUs (AMD EPYC), summing to 1.7 min.", "r²SCAN single point, 5 runs (spin-polarised, light settings): from 9 s to 15 s (both of those: 9 atoms, 320 k-points) on 16 vCPUs (AMD EPYC), summing to 52 s.", "r²SCAN relaxation (9 atoms, 320 k-points, 5 steps): 17 s on 4 vCPUs (AMD EPYC).", "r²SCAN relaxation (9 atoms, 648 k-points, 5 steps): 11 s on 16 vCPUs (AMD EPYC).", "r²SCAN single point with band energies (9 atoms, 320 k-points, bands at 159 k-points): 27 s on 4 vCPUs (AMD EPYC).", "Together these used 28 vCPU-minutes."]}}